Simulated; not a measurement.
{"formula": "CaTa2O6", "space_group": "Pnma", "property": "core-level shift in X-ray photoemission", "of": {"line": "Ta 4f", "reference": "tantalum, in space group 229"}, "method": {"name": "r²SCAN without spin–orbit coupling, with a core electron taken out of one atom in a supercell of 72 atoms, and the valence electrons relaxed (ΔSCF). Our own script subtracts the reference crystal's result", "program": "VASP 6.6.1, with our DFT code and pydefect 0.10.1 for a charged supercell's images", "known_error": "In our tests on 16 lines of oxides with a gap, 11 shifts were 0.4 to 1.5 eV above the measured ones, by 1.1 on average, and the others, which were Ti's and those of the narrow-gap Bi₂O₂Se, were up to 0.8 below them."}, "notes": ["The hole leaves the supercell charged. The screening part includes a correction of +0.46 eV for its periodic images, with the electrons' permittivity of 4.1 to 4.9 that our DFT code gives in r²SCAN.", "Counted from the valence band's top, as the known error's measurements of such crystals are too, a shift tells as much of that top as of the atom's charge. Counted from the Fermi level, as most spectra are, the line would lie higher by up to that top's real distance from the conduction band. The top is r²SCAN's, whose error differs between kinds of state, so a small shift between two crystals with unlike tops may be the functional's.", "A positive shift is a higher binding energy than the reference's. The initial-state part is from the level's depth in the ground state, and the screening part is positive where the hole is screened less well than in the reference. Satellites, vibrations and surfaces are left out.", "The level's depth is from the crystal's own cell, and the screening part from two runs of the supercell with the same settings, with the hole and without. There the hole's atom is a species of its own, and the others may have softer PAW files.", "The reference was calculated at its measured structure.", "The remaining notes are on the crystal's structure and ground state.", "In a wide-gap oxide of Ti, V, Nb, Ta, Mo or W, the gap in r²SCAN is typically 0 to 15% below the measured edge of absorption, by our tests."], "structure": {"cell": {"a": 11.093, "b": 7.505, "c": 5.363}, "sites": [["Ca", "4c", 0.0419, 0.25, 0.0416], ["Ta", "8d", 0.1411, 0.5056, 0.538], ["O", "4c", 0.1449, 0.25, 0.4479], ["O", "4c", 0.378, 0.25, 0.1631], ["O", "8d", 0.0241, 0.5406, 0.2712], ["O", "8d", 0.2122, 0.061, 0.8704]], "relaxed_in": "r²SCAN", "starting_structure": "a measured one from the Crystallography Open Database"}, "values": {"binding_energy_from_the_valence_band_top_eV": 23.24, "binding_energy_shift_eV": 1.64, "initial_state_part_eV": -0.21, "screening_part_eV": 1.85, "counted_from": "the valence band's top", "reference_counted_from": "the Fermi level"}, "ground_state": {"method": "r²SCAN", "program": "our DFT code", "energy_above_hull_meV_per_atom": 0, "magnetic_order": "none"}, "run_times": {"this_property": ["Our DFT code, r²SCAN DFPT permittivity and Born charges with their ground state (36 atoms, 24 k-points, 128-point k-mesh for the field's response in a reduced basis): 7.5 min on 16 vCPUs (Intel Xeon).", "pydefect, image-charge correction: 1 s on 4 vCPUs (Intel Xeon).", "Its runs, timed or not, include those on its reference."]}}